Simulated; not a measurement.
{"formula": "Fe2Co4Zn2C", "space_group": "I4/mmm", "property": "plasma frequency and Fermi velocity", "method": {"name": "r²SCAN", "program": "The DFT code and BoltzTraP2 26.3.1", "known_error": "In our tests on 28 metals, its plasma frequencies missed the measured ones by 13% in the median and were mostly too high, most of all in the magnets Fe and FeSn, at 1.7 and 2.6 times the measured."}, "notes": ["BoltzTraP2 interpolated the bands from 480 irreducible k-points. The sums over the Fermi surface are at 300 K, without spin–orbit coupling. The plasma frequency is Drude's, unscreened. All electrons are taken to have one mean free path λ, which isn't calculated. Correlations that make electrons heavier are left out.", "These are the figures of the magnetic order that is given, and can change much with that order.", "The remaining notes are on the crystal's structure and ground state.", "r²SCAN puts the magnetic metals Cr, Fe and Co too low in energy beside many of their compounds, so one that has been made can seem unstable, most of all where that element is among its competing phases.", "r²SCAN can give a metal moments that are too large, or that the real one lacks, and can choose the wrong order."], "values": {"plasma_frequency_eV": 3.63, "rms_fermi_velocity_1e5_m_per_s": 4.71, "resistivity_times_mean_free_path_1e-16_ohm_m2": 19.9, "lowest_plasma_frequency_eV": 3.44, "highest_plasma_frequency_eV": 3.99, "resistivity_times_mean_free_path_along_best_axis_1e-16_ohm_m2": 15.7, "resistivity_times_mean_free_path_along_worst_axis_1e-16_ohm_m2": 22.9, "spin_polarisation_of_current_percent": 75}, "structure": {"cell": {"a": 5.557, "c": 6.417}, "sites": [["Fe", "4e", 0, 0, 0.2956], ["Co", "8h", 0.2443, 0.2443, 0], ["Zn", "4d", 0, 0.5, 0.25], ["C", "2a", 0, 0, 0]], "relaxed_in": "r²SCAN", "starting_structure": "a calculated one from the Alexandria database"}, "ground_state": {"method": "r²SCAN", "program": "dft", "energy_above_hull_meV_per_atom": 147, "magnetic_order": "ferromagnetic"}, "notes_on_the_results": {"notes": ["The plasma frequency is 3.44 eV in the ab plane and 3.99 along c, with a root mean square of 3.63.", "The resistivity times λ is 22.9 × 10⁻¹⁶ Ω m² in the ab plane and 15.7 along c, with a harmonic mean of 19.9.", "The mean plasma frequency is 3.40 eV for the majority spin and 1.28 eV for the minority spin, which add in squares. In these sums the two spins have 0.14 and 0.12 states per eV and atom, with root-mean-square velocities of 5.99 and 2.44 × 10⁵ m/s. With one relaxation time, the current's spin polarisation is 75%, in favour of the majority spin."]}, "run_times": {"this_property": ["r²SCAN single point with band energies, 5 runs (9 atoms, 10×10×10 k-mesh, spin-polarised): from 12 s (bands at 75 k-points) to 34 s (bands at 320 k-points) on 16 vCPUs (AMD EPYC), summing to 1.8 min.", "BoltzTraP2, band interpolation and Boltzmann transport, 3 runs (9 atoms): from 13 s (11 bands, 75 irreducible k-points) to 14 s (12 bands, 480 irreducible k-points) on 4 vCPUs (Intel Xeon), summing to 41 s.", "Together these used 32 vCPU-minutes."]}}